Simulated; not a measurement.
{"formula": "RhPd14Ga", "space_group": "Amm2", "property": "magnetic ground state among collinear orders", "method": {"name": "r²SCAN", "program": "dft", "known_error": "On metals with no moment on V to Ni or in an f shell in our tests, it told rightly whether a magnet has a net moment or is an antiferromagnet in 4 of 7, gave moments to 7 of 18 that have no magnetic order, and made weak magnets' moments several times too large. Its competing phases and elements may have used any of our builds. Put on one zero, their energies agreed within 0.13 meV per atom in nine of ten, but about one magnetic run in fifty ended in another state."}, "notes": ["The moments are spins alone, and a site's is that within a sphere whose radius is about 0.4 of its atom's shortest bond.", "A label such as Pd1 counts that element's sites, in the structure's order.", "r²SCAN can give a metal moments that are too large, or that the real one lacks, and can choose the wrong order."], "caution": "Some of these results are doubtful; see the notes after them.", "values": {"magnetic_order": "ferromagnetic", "kind_of_order_is_decided_in_this_method": true, "net_moment_μB_per_formula_unit": 5.28, "magnetisation_T": 0.26, "site_moments_μB": {"Rh": 1.04, "Pd1": 0.31, "Pd2": 0.35, "Pd3": 0.28, "Pd4": 0.33, "Pd5": 0.28, "Pd6": 0.39, "Pd7": 0.32}, "spin_polarisation_at_fermi_level_percent": -54, "list_of_orders": [{"order": "parallel spins", "energy_meV_per_magnetic_atom": 0}, {"order": "another order (0.1 μB on Pd)", "energy_meV_per_magnetic_atom": 83}, {"order": "another order (no moment on Pd)", "energy_meV_per_magnetic_atom": 85}]}, "structure": {"cell": {"a": 9.025, "b": 5.505, "c": 9.557}, "sites": [["Rh", "2a", 0, 0, 0], ["Pd", "2b", 0.5, 0, 0.1667], ["Pd", "2b", 0.5, 0, 0.667], ["Pd", "4c", 0.2474, 0, 0.3356], ["Pd", "4c", 0.2497, 0, 0.8352], ["Pd", "4d", 0, 0.2489, 0.7533], ["Pd", "4e", 0.5, 0.2493, 0.4174], ["Pd", "8f", 0.2434, 0.2486, 0.5831], ["Ga", "2a", 0, 0, 0.5]], "relaxed_in": "r²SCAN", "starting_structure": "a calculated one from the Alexandria database"}, "ground_state": {"method": "r²SCAN", "program": "dft", "energy_above_hull_meV_per_atom": 41}, "notes_on_the_results": {"notes": ["By their coarse meshes of k-points, the list's energies can be several meV off.", "The polarisation is averaged over about 0.1 eV, and is negative since it favours the minority spin.", "This is the lowest state found from 13 collinear starts. The list's distances and energies, per Rh, are from rougher runs with fewer k-points, on the structure relaxed from parallel spins. With the full k-points, and relaxed only where that promised a gain, the best other state lies 83 meV per Rh higher. Most of the moment lies outside the spheres of the atoms that count as magnetic, so these energies aren't couplings between those atoms' spins. The list leaves out further states, from +105 up.", "The ground state leaves out spin–orbit coupling, which is strong on Rh, and can change or remove the moments, and with them the order and any gap."]}}